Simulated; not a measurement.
{"formula": "Rb4CaMn3F12", "space_group": "Im-3m", "property": "effective masses", "method": {"name": "r²SCAN+U without spin–orbit coupling or phonons, as the bare bands' conductivity masses, averaged over each edge's carriers at 300 K", "program": "The DFT code and BoltzTraP2 26.3.1"}, "notes": ["The distance to the next band is the least at one k-point, among the states within 0.1 eV of the edge.", "The moments are held in their order, which a real crystal may have lost at 300 K. Another order, even of nearly the same energy, can halve or double a heavy mass.", "The calculated cell is nearly 8 copies of a smaller one. That folds the bands, so the next band can be the same one, brought from another wavevector.", "These masses can depend strongly on the U, and with the same U two codes differed by a quarter in one of our tests. Real carriers in such a crystal may hop as small polarons, which are left out.", "The remaining notes are on the crystal's structure and ground state.", "In our tests on five chlorides and bromides, the gap in r²SCAN with a U was up to 1.5 eV too narrow. We have tested no fluoride, whose gap may be several eV too narrow.", "r²SCAN+U can choose the wrong magnetic order, or give one to a crystal that really has none."], "caution": "Some of these results are doubtful; see the notes after them.", "values": {"electron_mass_mₑ": 0.5, "electron_density_of_states_mass_mₑ": 0.5, "effective_density_of_conduction_states_at_300_K_per_cm3": 8.8e+18, "distance_to_the_next_conduction_band_of_its_spin_eV": 1.22, "hole_mass_mₑ": 6.9, "hole_density_of_states_mass_mₑ": 12, "effective_density_of_valence_states_at_300_K_per_cm3": 1.1e+21, "distance_to_the_next_valence_band_of_its_spin_eV": 0.0}, "structure": {"cell": {"a": 8.587}, "sites": [["Rb", "8c", 0.25, 0.25, 0.25], ["Ca", "2a", 0, 0, 0], ["Mn", "6b", 0, 0.5, 0.5], ["F", "12d", 0.25, 0, 0.5], ["F", "12e", 0.2574, 0, 0]], "relaxed_in": "r²SCAN+U (U = 1.7 eV on Mn)", "starting_structure": "a calculated one from the Alexandria database"}, "ground_state": {"method": "r²SCAN+U", "program": "dft", "energy_above_hull_meV_per_atom": 2, "magnetic_order": "antiferromagnetic"}, "notes_on_the_results": {"notes": ["Three bands of one spin meet at the valence top, to within 5 meV."], "on_the_method": {"known_error": "We have no test on magnets or on bands as narrow as its holes', whose masses depend strongly on the functional and the U, and whose real carriers often hop as small polarons."}}, "run_times": {"this_property": ["r²SCAN+U single point with band energies, 5 runs (40 atoms, 54 k-points, spin-polarised): from 37 s (bands at 10 k-points) to 11 min (bands at 320 k-points) on 16 vCPUs (Intel Xeon), summing to 20 min.", "BoltzTraP2, band interpolation and Boltzmann transport (40 atoms, 14 bands, 77 irreducible k-points): 4 s on 4 vCPUs (AMD EPYC).", "Together these used 5.4 vCPU-hours."]}}